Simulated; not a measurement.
{"formula": "Pb7SnTe8", "space_group": "Fm-3m", "property": "core-level binding energy in X-ray photoemission", "of": {"line": "Sn 3d5/2"}, "method": {"name": "HSE06 without the valence electrons' spin–orbit coupling, with a core electron taken out of one atom in a supercell of 64 atoms, and the valence electrons relaxed (ΔSCF)", "program": "dft", "known_error": "In our tests without moments, this calculation in HSE06 put 15 measured lines of elements past Ti too low by 0.4 to 2.8 eV, so only differences between one element's crystals should be set against measurements."}, "notes": ["The hole leaves the supercell charged. The DFT code adds 0.06 eV for its periodic images, with the electrons' permittivity of 25.5 that it gives in r²SCAN.", "Counted from the valence band's top, an energy tells as much of that top as of the atom's charge, and a spectrum that is counted from the Fermi level would lie higher.", "If the valence band's top is mainly of the p states of Te, spin–orbit coupling would raise it, and the energy with it, by tenths of an eV.", "The energies are the calculation's own, with no measured line to set their scale. In the supercell, the DFT code's search for a lower state of the electrons was off. Satellites, vibrations and surfaces are left out.", "The remaining notes are on the crystal's structure and ground state.", "Without spin–orbit coupling, the gap in r²SCAN+rVV10 of a compound of Pb, Bi or Po can be far wider than the real one, as it is in PbTe and Bi₂Te₃.", "With spin–orbit coupling a gap in r²SCAN+rVV10 is usually too narrow, so it needn't be nearer the real one than the gap without."], "structure": {"cell": {"a": 12.943}, "sites": [["Pb", "4a", 0, 0, 0], ["Pb", "24d", 0, 0.25, 0.25], ["Sn", "4b", 0.5, 0.5, 0.5], ["Te", "8c", 0.25, 0.25, 0.25], ["Te", "24e", 0.2527, 0, 0]], "relaxed_in": "r²SCAN+rVV10", "starting_structure": "an ordered model of a disordered alloy, made by putting other elements into a structure from the Materials Project or the Crystallography Open Database and relaxing it with the learned potential PET-OMat"}, "values": {"binding_energy_from_the_valence_band_top_eV": 483.07, "counted_from": "the valence band's top"}, "ground_state": {"method": "r²SCAN+rVV10", "program": "dft", "energy_above_hull_meV_per_atom": 2, "magnetic_order": "none"}, "notes_on_the_results": {"notes": ["The same calculation in plain r²SCAN gives 485.56 eV. Part of that difference is the core's own, and alike in all of the element's crystals."]}, "run_times": {"this_property": ["HSE06 single point (16 atoms, 16 k-points): 21 s on 16 vCPUs (AMD EPYC).", "r²SCAN DFPT permittivity and Born charges with their ground state (16 atoms, 4×4×4 k-mesh, 7×7×7 k-mesh for the density and further k-points of its own for the field's response): 85 s on 16 vCPUs (AMD EPYC).", "pydefect, image-charge correction: 2 s on 4 vCPUs (Intel Xeon).", "HSE06 ΔSCF core-level binding energy from a ground state and a spin-polarised core-hole run (64 atoms, 4 k-points): 30 min on 32 vCPUs (AMD EPYC).", "r²SCAN+rVV10 single point (16 atoms, 16 k-points): 11 s on 4 vCPUs (AMD EPYC).", "r²SCAN single point (16 atoms, 16 k-points): 10 s on 4 vCPUs (AMD EPYC).", "r²SCAN ΔSCF core-level binding energy from a ground state and a spin-polarised core-hole run (64 atoms, 4 k-points): 2.1 min on 16 vCPUs (AMD EPYC).", "Together these used 17 vCPU-hours."]}}